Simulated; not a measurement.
{"formula": "Zr4InC2Sb", "space_group": "P-6m2", "property": "optical response and colour of a metal", "method": {"name": "r²SCAN", "program": "dft", "known_error": "In our tests on 21 metals, its reflectance near 633 nm missed the measured one by 4 percentage points in the median, but by 19 to 28 in copper, TiN and AuAl₂, and in an earlier test by 38 in VN."}, "notes": ["The spectrum is that of independent particles, without local fields or spin–orbit coupling. The free electrons' damping isn't calculated, but taken as 0.1 eV. The transitions between bands are smeared by 0.1 eV, and their lifetimes, which would smooth peaks and dips, are left out.", "A reflectance is a flat surface's at normal incidence, and the colour is that of its mirror reflection in daylight. They and ε are means over polarisations. The film is free-standing and has that mean ε, and the sunlight is AM1.5G. The sphere is far smaller than the wavelength, and a value for a range is a mean over photon energy. The dip is the lowest clear local minimum from 390 to 750 nm, and its place is only rough.", "The lowest plasmon is taken as the first energy at which ε₁ rises through zero with an ε₂ under 2, or under 5 if that zero is sharp. The strongest peak of energy loss can lie far higher. Over 8 eV ε₁ often grazes zero, so the plasmon can be many eV wide, and another zero could have counted. Its energy hasn't been tested against measurement."], "structure": {"cell": {"a": 3.4, "c": 14.556}, "sites": [["Zr", "2g", 0, 0, 0.341], ["Zr", "2h", "1/3", "2/3", 0.1719], ["In", "1a", 0, 0, 0], ["C", "2i", "2/3", "1/3", 0.2558], ["Sb", "1d", "1/3", "2/3", 0.5]], "relaxed_in": "r²SCAN", "starting_structure": "a calculated one from the Open Quantum Materials Database"}, "values": {"unscreened_plasma_energy_of_free_electrons_eV": 4.13, "least_unscreened_plasma_energy_over_polarisations_eV": 2.24, "polarisation_of_plasmon_and_onset": "across c", "lowest_plasmon_eV": 16.15, "interband_onset_eV": null, "reflectance_percent": {"450 nm": 43, "550 nm": 51, "633 nm": 54, "650 nm": 55}, "permittivity_at_633_nm": {"ε1": -1.9, "ε2": 16}, "dip_in_reflectance": {"wavelength_nm": 410, "reflectance_percent": 39}, "interband_ε2": {"0.5 eV": 62, "0.75 eV": 40, "1 eV": 33, "1.25 eV": 25, "1.5 eV": 21, "2 eV": 15, "3 eV": 11, "5 eV": 11}, "plasmonic_quality_−ε1/ε2_at_633_nm": 0.12, "colour_CIELAB": {"L*": 77, "a*": -1, "b*": 8, "C*": 9}, "sunlight_absorbed_by_an_opaque_piece_percent": 44, "daylight_through_a_10_nm_film_percent": 29, "width_of_hyperbolic_range_eV": 0.0, "absorption_of_a_small_sphere_in_water_um2_per_um3": {"400 to 700 nm": 18, "700 to 1350 nm": 5.4}, "mean_interband_ε2_from_800_to_2500_nm": 35}, "ground_state": {"method": "r²SCAN", "program": "dft", "energy_above_hull_meV_per_atom": 28, "magnetic_order": "none"}, "notes_on_the_results": {"notes": ["The free electrons' plasma energy is 4.13 eV (4.8 across c and 2.2 along c). The plasmon is given for light polarised across c, where the crystal conducts best. That polarisation's ε₁ first rises through zero at 2.80 eV, but with an ε₂ of 10 that is too damped to count as a plasmon. The lowest zero that is sharp, or has little loss, is the plasmon at 16.15 eV.", "Up to 8 eV, the mean ε₂ of the transitions between bands has a local peak of 62 at 0.5 eV. For light polarised across c, the ε₂ of the transitions between bands is already over 1 at 0.3 eV, the lowest energy that is looked at, so no onset is given. A clear window, in which it stays under 1 just above the plasmon, is looked for only where the plasmon lies under 5 eV.", "At 633 nm, by axis, ε is −6.6 + 18i across c and 7.5 + 14i along c. Depending on the polarisation, it reflects 60% across c and 42% along c, a contrast of 18 points.", "The absorption of a small sphere of it in water has no strong, clear peak between 0.5 and 5 eV, but rises to 46 μm² per μm³ by 5 eV. The sphere's plasmon needs ε₁ near −3.5 and a small ε₂.", "From 0.3 eV, the lowest energy that is looked at, to 2.79 eV, ε₁ is negative for one polarisation and positive for another, and that is the widest of several such stretches. But to count as hyperbolic it has to be larger in size than ε₂ in both, and no such range is 0.05 eV wide. Within that stretch it comes nearest at 2.00 eV, where ε is −6.4 + 16i across c and 8.4 + 14i along c."]}, "run_times": {"this_property": ["r²SCAN single point with independent-particle optics (8 atoms, 507 k-points, 106 bands, k·p interpolation between the k-points): 65 s on 4 vCPUs (AMD EPYC)."]}}